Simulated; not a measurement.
{"formula": "TlCuThSe3", "space_group": "Cmcm", "property": "band gap under pressure", "method": {"name": "r²SCAN+rVV10, from cells of slightly less and more volume with the shape and atoms relaxed, at 0 K", "program": "dft", "known_error": "In our tests of r²SCAN on nine mostly stiff crystals without moments, the gap's dE/d ln V was on average 1.0 eV from the measured one and its dE/dP 7 meV per GPa, though a soft crystal's error per GPa can be many times that."}, "notes": ["The slopes leave out spin–orbit coupling, which can change them.", "The remaining notes are on the crystal's structure and ground state.", "r²SCAN+rVV10 puts Cu's and Ag's filled d levels too high, so such a compound's gap is typically 0.6 to 1.1 eV too narrow, and can close."], "structure": {"cell": {"a": 4.173, "b": 14.232, "c": 10.887}, "sites": [["Tl", "4c", 0, 0.2518, 0.25], ["Cu", "4c", 0, 0.5343, 0.25], ["Th", "4a", 0, 0, 0], ["Se", "4c", 0, 0.9328, 0.25], ["Se", "8f", 0, 0.367, 0.5664]], "relaxed_in": "r²SCAN+rVV10", "starting_structure": "a measured one from the Crystallography Open Database"}, "values": {"gap_slope_with_pressure_meV_per_GPa": -108, "gap_slope_with_log_volume_eV": 3.84, "least_direct_gap_slope_with_log_volume_eV": 1.78, "hydrostatic_bulk_modulus_GPa": 35.5}, "ground_state": {"method": "r²SCAN+rVV10", "program": "dft", "energy_above_hull_meV_per_atom": 0, "band_gap_eV": 1.87, "band_gap_with_spin_orbit_eV": 1.85, "magnetic_order": "none"}, "notes_on_the_results": {"notes": ["With 2% less and more volume (steps of 0.02 in ln V), and the shape and atoms relaxed, the pressure changes by +0.75 and −0.67 GPa, which is a bulk modulus of 35.5 GPa. Each 1% of volume changes a by 0.17%, b by 0.67% and c by 0.16%.", "The r²SCAN+rVV10 gap changes by −82 meV when squeezed and by +72 meV when stretched, so dE/d ln V is 3.84 eV and dE/dP is −108.0 meV per GPa.", "The least direct gap changes by −38 meV when squeezed and by +33 meV when stretched, so its dE/d ln V is 1.78 eV and its dE/dP is −50.1 meV per GPa."]}, "run_times": {"this_property": ["r²SCAN+rVV10 relaxation in a fixed cell, 6 runs (12 atoms, 144 k-points): from 9 s (1 step) to 23 s (4 steps) on 16 vCPUs (AMD EPYC), summing to 1.7 min.", "r²SCAN+rVV10 single point with band energies, 3 runs (12 atoms, 48 k-points, bands at 55 k-points): 9 to 13 s each on 16 vCPUs (AMD EPYC), summing to 34 s.", "Together these used 37 vCPU-minutes."]}}